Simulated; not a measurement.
{"formula": "SiP", "space_group": "Cmc2_1", "property": "the gap and the moments in HISS, a hybrid with two range separations", "method": {"name": "a middle-range hybrid, starting from the crystal as relaxed in r²SCAN+rVV10", "program": "dft", "run_in": "HISS", "in_general": "HISS has exact exchange only at middle range (Lucero et al., 2012). Spin–orbit coupling and zero-point motion are left out. Allowing for those, in our tests it usually beat HSE06 in main-group semiconductors above 1.5 eV (tetrahedral ones mostly within 0.3), copper and silver halides, and wide-gap ionic crystals, though there it stays too narrow. Narrower gaps were too wide, and transition-metal oxides' by up to 3 eV. The DFT code gives the levels and the moments, and our own scripts find the band edges among them.", "caveats": ["The authors of HISS fitted its three parameters partly to the band gaps of a small set of solids, and this crystal may have been among them."]}, "notes": ["The DFT code calculated the crystal as relaxed in r²SCAN+rVV10, with no atom moved, in HISS, which has exact exchange only at middle range, on PBE: at most 36%, where two electrons are 0.8 Å apart, and none where they meet or are far apart."], "structure": {"cell": {"a": 3.518, "b": 20.508, "c": 13.827}, "sites": [["Si", "4a", 0, 0.0599, 0], ["Si", "4a", 0, 0.1707, 0.0416], ["Si", "4a", 0, 0.2021, 0.6129], ["Si", "4a", 0, 0.205, 0.4438], ["Si", "4a", 0, 0.4326, 0.9288], ["Si", "4a", 0, 0.4356, 0.0981], ["P", "4a", 0, 0.0004, 0.6401], ["P", "4a", 0, 0.1138, 0.3521], ["P", "4a", 0, 0.2311, 0.9018], ["P", "4a", 0, 0.3106, 0.6423], ["P", "4a", 0, 0.3444, 0.1897], ["P", "4a", 0, 0.4589, 0.3993]], "relaxed_in": "r²SCAN+rVV10", "starting_structure": "a measured one from the Crystallography Open Database"}, "values": {"band_gap_by_HISS_in_eV": 2.15, "excess_of_the_least_direct_gap_over_the_band_gap_by_HISS_in_eV": 0.14}, "notes_on_the_results": {"notes": ["Band gap (HISS): 2.15 eV, indirect, from Γ to a point near k = (0.36, 0.93, 0). The least direct gap is 2.29 eV, at a point near k = (0, 0.28, 0). r²SCAN+rVV10's own gap is 1.41 eV, from a point near k = (0.07, 0.11, 0) to a point near k = (0.36, 0.93, 0), and its least direct gap is 1.56 eV. Here k is in the reciprocal axes of the conventional cell."]}, "run_times": {"this_calculation": ["HISS single point with band energies (24 atoms, 40 k-points, bands at 8 k-points): 5.7 min on 32 vCPUs (Intel Xeon)."]}}